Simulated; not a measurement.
{"formula": "Mo4GaSnC2", "space_group": "P-6m2", "property": "Bader charges", "method": {"name": "r²SCAN, with Bader's analysis of the density", "program": "our DFT code", "known_error": "In our tests on over 100 crystals, our DFT code's and VASP's mean charges of an element differed by 0.01 e in the median, and by about 0.3 e at most, in perchlorates, where our DFT code's match a calculation with all the electrons."}, "notes": ["A Bader charge is not an oxidation state: in a salt it's usually smaller, and in an alloy it also counts how the atoms share the space.", "Our own script averages the atoms' charges, and gives any maximum of the density on a bond between two like atoms of a non-metal or metalloid to those atoms.", "Electrons between the atoms, as in an electride, count as an atom's unless the density has a maximum there.", "The values leave out spin–orbit coupling.", "The remaining notes are on the crystal's structure and ground state.", "r²SCAN puts grey tin, the reference for Sn, about 0.1 eV per atom too far below white tin, the metal (against the real difference in Mehl et al., arXiv:2010.07168). So a metal's formation energy can be about 0.1 eV too high for each Sn atom, as our fit to measured intermetallics also finds, with a wide scatter. That changes its energy above the hull only where elemental Sn is a competing phase."], "structure": {"cell": {"a": 3.141, "c": 13.111}, "sites": [["Mo", "2g", 0, 0, 0.3243], ["Mo", "2h", "1/3", "2/3", 0.1552], ["Ga", "1a", 0, 0, 0], ["Sn", "1d", "1/3", "2/3", 0.5], ["C", "2i", "2/3", "1/3", 0.2414]], "relaxed_in": "r²SCAN", "starting_structure": "a calculated one from the Open Quantum Materials Database"}, "values": {"mean_charges_e": {"Mo": 0.87, "Ga": -0.3, "Sn": -0.23, "C": -1.49}, "mean_basin_volumes_Å3": {"Mo": 13.9, "Ga": 16.6, "Sn": 20.8, "C": 9.4}}, "ground_state": {"method": "r²SCAN", "program": "our DFT code", "energy_above_hull_meV_per_atom": 110, "magnetic_order": "none"}, "run_times": {"this_property": ["Our DFT code, r²SCAN single point with Bader charges (8 atoms, 1,024 k-points): 54 s on 4 vCPUs (Intel Xeon)."]}}